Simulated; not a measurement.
{"formula": "Ni12As5", "space_group": "I4/m", "property": "relaxed structure and formation energy", "method": {"name": "r²SCAN", "program": "dft", "known_error": "On compounds other than oxides and halides in our tests, it missed measured formation enthalpies by 0.06 eV per atom and volumes by 1.6% on average. Its competing phases and elements may have used any of our builds. Put on one zero, their energies agreed within 0.13 meV per atom in nine of ten, but about one magnetic run in fifty ended in another state."}, "notes": ["A learned potential took the relaxation's first steps, and DFT finished it. No distortion of lower symmetry was looked for, except any that an order of spins or orbitals brings, so the crystal may be unstable against one.", "The hull is built from a list of measured and predicted phases of these elements, in the same method. Most of those were relaxed by a learned potential and then loosely by DFT, which in a few left the potential's cell as it was.", "In our tests the cohesive energies of 22 transition metals missed by 0.4 eV per atom on average, and a compound carries its elements' errors in proportion.", "The states at the Fermi level are averaged over about 0.1 eV.", "A label such as Ni1 counts that element's sites, in the structure's order.", "The formation energy is relative to ferromagnetic fcc Ni and black As (not its usual form)."], "values": {"formation_energy_eV_per_atom": -0.224, "energy_above_hull_meV_per_atom": 0, "cohesive_energy_eV_per_atom": 4.35, "band_gap_eV": 0.0, "states_at_fermi_level_per_eV_per_atom": 0.59, "unenhanced_sommerfeld_coefficient_mJ_per_K2_per_mol_of_atoms": 1.4, "density_g_per_cm3": 8.83, "volume_Å3_per_atom": 11.94, "magnetic_order": "none", "dimensions_of_bonding": 3, "is_polar": false, "nearest_neighbours_Å": {"Ni–As": 2.31}, "neighbours": {"Ni1": "4 As (1 at 2.32, 1 at 2.34 and 2 at 2.64 Å) and 7 Ni at 2.54 to 2.82 Å [1 more As at 3.18 Å]", "Ni2": "4 As at 2.31 to 2.50 Å and 8 Ni at 2.54 to 2.74 Å [NiAs₄ tetrahedron, angles 96 to 115°]", "As1": "8 Ni at 2.32 Å [AsNi₈ cube]", "As2": "10 Ni at 2.31 to 2.64 Å"}, "lowest_mixture_of_other_formulas": [{"formula": "Ni8As3", "space_group": "R-3c", "share_of_atoms": 0.856, "formation_energy_eV_per_atom": -0.206, "structure_is_by_analogy": true}, {"formula": "Ni11As8", "space_group": "P4_12_12", "share_of_atoms": 0.144, "formation_energy_eV_per_atom": -0.309, "structure_is_from": "the Materials Project"}], "energy_above_that_mixture_meV_per_atom": -3}, "structure": {"cell": {"a": 8.823, "c": 5.214}, "sites": [["Ni", "8h", 0.0653, 0.354, 0], ["Ni", "16i", 0.1177, 0.8147, 0.2468], ["As", "2a", 0, 0, 0], ["As", "8h", 0.1928, 0.5841, 0]], "relaxed_in": "r²SCAN", "before_relaxation": {"source": "a guess, made by putting other elements into another crystal's structure, and relaxing or resizing it with learned potentials", "space_group": "I4/m", "cell": {"a": 8.848, "c": 5.193}, "sites": [["Ni", "8h", 0.0638, 0.3538, 0], ["Ni", "16i", 0.1186, 0.8146, 0.2468], ["As", "2a", 0, 0, 0], ["As", "8h", 0.193, 0.5827, 0]]}}, "notes_on_the_results": {"notes": ["Through its 4 As, Ni1 shares edges with 9 Ni, and corners with 18 Ni (Ni–As–Ni 65 to 161°). Through its 4 As, Ni2 shares edges with 7 Ni, and corners with 20 Ni (Ni–As–Ni 65 to 180°).", "Learned potentials relaxed some other structures of this formula and put them higher, and DFT didn't calculate them, so one may still be lower. The nearest is in space group R32, and is estimated to lie about 55 meV per atom higher.", "The relaxed crystal is itself among the listed phases, one built by analogy with a form of Ni₁₂P₅.", "No lower state came from starting with parallel or opposed spins."]}, "run_times": {"relaxation_and_ground_state": ["The learned potential PET-OMat, first guess at the structure, which DFT may not use (17 atoms): 9 s on 4 vCPUs (AMD EPYC).", "r²SCAN single point, 2 runs (17 atoms): 16 s (160 k-points, light settings) and 17 s (45 k-points, spin-polarised) on 4 vCPUs (Intel Xeon).", "r²SCAN single point, 10 runs: from 5 s to 65 s (both of those: 17 atoms, 160 k-points, spin-polarised, light settings) on 16 vCPUs, summing to 2.7 min.", "r²SCAN relaxation (17 atoms, 180 k-points, 5 steps): 14 s on 16 vCPUs (Intel Xeon).", "r²SCAN single point with band energies (17 atoms, 256 k-points, bands at 193 k-points): 25 s on 16 vCPUs (Intel Xeon).", "Together these used 56 vCPU-minutes."]}}